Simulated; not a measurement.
{"step": "Ni(CH2CHCH2)(Cp)* → Ni(CH2CHCH)(Cp)* + H*", "covered_by": "(Cp)*, 3 in the cell, or 1.9 a nm²", "abbreviations": {"Cp": "cyclopentadienyl, C5H5"}, "face": "NiSi(111)", "about": "Part of a network of reactions for the thermal atomic layer deposition of NiSi on itself. The slab was cut from the crystal at rev-vdW-DF2's lattice (a = 5.156, b = 3.364, c = 5.600 Å), and is 8.2 Å thick, with its lowest 57% of atoms held and Ni and Si outermost. In rev-vdW-DF2 it had the lowest surface energy, by only 1 to 3%, of 39 endings of 9 low-index faces that aren't polar, each in its smallest cell, at chemical potentials midway between those of the film's equilibria with its two neighbouring solids. In rev-vdW-DF2's tests of this slab with Cl, CO and an adatom, a finer k-mesh than the energies' moved an energy of adsorption by up to 0.01 eV (0.8%), a wider cell (where the site was the same) by 0.009 eV (0.7%), and more held layers by 0.03 eV (2.3%), where the percentages are of those energies' mean size.", "method": "Plane-wave PAW DFT in our DFT code. rev-vdW-DF2 made the structures and vibrations, from starts that learned potentials proposed, and r²SCAN+rVV10, optB88-vdW and RPBE are single points on those structures. optB88-vdW is close kin to rev-vdW-DF2, so their agreement shows little. RPBE has no dispersion, so it binds large fragments too weakly, to the slab and to each other. A star marks what is adsorbed. Energies are electronic, with no zero-point energy unless they say so. PET-MAD ran with D3 dispersion. The slab is Ni56Si64, with its lowest 68 atoms held, in a cell of 1.54 nm² by 27.5 Å, with a dipole correction. Its k-mesh is 2×2 shifted for structures and 3×3 shifted for energies, which are extrapolated from a Gaussian smearing of 0.2 eV. Each energy had a search for lower electronic states. rev-vdW-DF2's also tested for a magnet, and the other methods have spin only where it found one. In a bond or a structure the slab's atoms are marked (s) and the layer's (l), and z is from the slab's highest atom under the layer alone. Atoms count as bonded within 1.22 times the sum of their covalent radii plus 0.1 Å, and hollows of different stacking aren't told apart. Wavenumbers are with the slab held still, so by the reduced mass the stretch of a bond to one of its atoms is too low, by up to about half where that atom is much the lighter. The layer is held still too, so the stretch of a heavy atom's bond to one of its light atoms can be several times too low. The layer's copies are spectators, and whatever the equation names is added to them. Every structure has that same count, which stay whole on the slab but are arranged anew, and its energy is taken against the layer alone, as its own search arranged it, which needn't be the lowest way. What is added can squeeze the spectators into the rest of a small cell, which can cost more than on a wide face at this coverage. Only a metal atom that is added, bare or in a complex, may bond to spectators, and not if one of its ligands is their like. Any other bond to one counts as another species, and so as another step. Whether such a layer would form, or last at a process's temperature, isn't tested here. Each reactant and product is at its lowest found, in a cell of its own with the whole layer. But Ni(CH2CHCH2)(Cp)* was sought by landing the free molecule, so a lower form may lie behind a barrier. A path may pass through such a form, and the values still count from the given one.", "the_layer_alone_in_rev-vdW-DF2": {"copies_by_their_bonds": {"C to 1 Si (×3)": 3}}, "search": "The learned potential PET-MAD began 18 scans and 40 guesses with the bonds half made, tried tops in 64 further arrangements of the spectators, and refined the lowest. DFT tried 1 of its lowest paths, and a lower one may exist. Moves between sites, of the spectators too, are taken to be faster than the step.", "known_errors": ["Against 15 barriers of small molecules on Ru, Rh, Ir and NiAl, derived from measurements (three are those of functionals that match molecular beams, one of them RPBE), the mean absolute error was 0.41 eV (46% of the mean size) in rev-vdW-DF2, 0.50 (55%) in r²SCAN+rVV10, 0.35 (39%) in optB88-vdW and 0.16 (18%) in RPBE. On average rev-vdW-DF2 put the 7 from the gas 0.56 eV (77%) too low, the 5 splittings on the surface 0.29 eV (31%) too low and the 3 recombinations 0.28 eV (22%) too high. In rev-vdW-DF2, 29 differences between them of over 0.2 eV (0.87 on average) were 58% off, and 86% had the right sign. So rev-vdW-DF2 missed our pass mark (0.2 eV and 25%, with differences under 50% off and 85% right in sign). RPBE met it. Trends between faces are barely tested. No measured case had a halogen, a precursor or a large ligand, or was on Mo or a silicide.", "In all 26 whole reactions that were checked against tabulated enthalpies (of metal halides, carbonyls and RuO₄), all four methods put the way from the gaseous precursor to the film too far uphill, by a mean 1.6 to 1.9 eV a molecule (47% to 57% of the mean size). Their spread doesn't show this error, and how it's shared among the steps is unknown.", "That check is of clean faces. Among spectators only two values were checked, water's binding among O on Ru and CO's barrier to burning among O on Rh (with 0.44 of a layer, against the measured 0.5), and the mean absolute error was 0.18 eV (20% of the mean size) in rev-vdW-DF2, 0.33 (37%) in r²SCAN+rVV10, 0.18 (21%) in optB88-vdW and 0.27 (30%) in RPBE. These are too few for a pass.", "A lower arrangement may exist. A fragment that is no step's reactant has seldom had such a start.", "Of 161 random states and tops on covered faces, a search twice as long from another seed found one lower by over 0.1 eV for 29 (18%), by 1.12 eV at most, and only a higher one for 25. It found one for 1 of the 2 that had none.", "In 14 random cases with no spin in the narrower cells, VASP's r²SCAN+rVV10 gave the saddles' heights over their two ends within 0.008 eV of this program's on average (1.0% of their mean size), and 0.04 eV at worst."], "outcome": "The top is a saddle that was converged on DFT's forces, with a negative curvature along its mode. DFT relaxations from its two sides gave the structures before and after it. Those could stop at 0.05 eV/Å, so either may be a shelf and no true minimum.", "top_above_the_reactants_eV": {"covered": {"rev-vdW-DF2": 0.84, "r²SCAN+rVV10": 0.83, "optB88-vdW": 0.88, "RPBE": 0.92, "range": "0.09 eV, 10% of their mean size (0.05 eV without RPBE)"}, "clean": {"rev-vdW-DF2": 1.24, "r²SCAN+rVV10": 1.25, "optB88-vdW": 1.41, "RPBE": 1.43}}, "top_above_the_free_molecule_eV": {"covered": {"rev-vdW-DF2": -1.13, "r²SCAN+rVV10": -1.35, "optB88-vdW": -1.28, "RPBE": 0.7, "range": "2.05 eV, 184% of their mean size (0.22 eV without RPBE)", "signs": "differ, but only by RPBE's"}, "clean": {"rev-vdW-DF2": -0.68, "r²SCAN+rVV10": -0.9, "optB88-vdW": -0.63, "RPBE": 0.86}}, "rise_of_the_top_from_the_clean_face_eV": {"rev-vdW-DF2": -0.45, "r²SCAN+rVV10": -0.45, "optB88-vdW": -0.65, "RPBE": -0.16, "range": "0.49 eV, 115% of their mean size (0.20 eV without RPBE)", "signs": "agree"}, "entrance": "PET-MAD pressed the molecule through the layer onto the slab and lifted it off in several ways, and DFT relaxed only the highest point of the lowest one or two, with the height of its centre held and springs that keep its bonds from stretching far, which can raise it. A point whose layer then moved by over 0.8 Å is passed over, so the easiest way in may be lower. It lay 4.2 Å from the slab, and at -0.37 eV against the free molecule in rev-vdW-DF2. So no clear barrier over the gas was seen, but the potential may hide one further in. The layer moved by up to 0.6 Å in that relaxation, so a point further in may lie higher.", "rates": {"about": "By transition-state theory, at kT/h over the highest in free energy of the top and the two sides, with no tunnelling, diffusion or count of equivalent paths. Where two fragments meet, a constant is per site, and is to be multiplied by both coverages. The adsorbate's atoms vibrate harmonically on a rigid slab, with imaginary modes and those under 50 cm⁻¹ raised to that, which understates the entropy of what is loosely bound. They leave out the layer's own vibrations and the entropy of its arrangements. The products apart have no energy here, so no rise to them is counted.", "°C": [200, 300, 400], "forward": {"rev-vdW-DF2_zero_point_change_to_the_top_eV": -0.15, "rev-vdW-DF2_prefactor_over_the_top_at_300_°C_per_s": "6.0e+12", "log10_rate_constant_per_s": {"rev-vdW-DF2": [5.3, 6.7, 7.6], "r²SCAN+rVV10": [5.5, 6.8, 7.7], "optB88-vdW": [4.9, 6.3, 7.3], "RPBE": [4.5, 6.0, 7.1], "range": [1.0, 0.8, 0.6], "range_without_RPBE": [0.6, 0.5, 0.4]}}, "from_the_gas": {"about": "Of an ideal gas that is trapped at every collision, and then either leaves or takes this step, on 15 sites a nm². It assumes a free way to where the path begins, which may be a ready hole in the layer, so the real chance may be orders of magnitude lower.", "collisions_per_site_and_s_at_10_Pa": [6300.0, 5700.0, 5300.0], "log10_chance_per_collision_if_the_way_in_is_free": {"rev-vdW-DF2": [0.0, 0.0, 0.0], "r²SCAN+rVV10": [0.0, 0.0, 0.0], "optB88-vdW": [0.0, 0.0, 0.0], "RPBE": [-12.7, -11.4, -10.5], "range": [12.7, 11.4, 10.5], "range_without_RPBE": [0.0, 0.0, 0.0]}}}, "in_rev-vdW-DF2": {"apart": {"Ni(CH2CHCH2)(Cp)*": "Ni to 1 Si; C to 1 Si", "H*": "H to 1 Si"}, "along_the_path": {"before": {"eV_against_the_top_on_the_structures_mesh": -0.58, "parting_C7–H9_Å": 1.1, "bonded": "Ni to 2 Si; C to 1 Si"}, "top": {"eV_against_the_top_on_the_structures_mesh": 0.0, "parting_C7–H9_Å": 1.57, "bonded": "Ni to 2 Si; C to 1 Si; C to 1 Ni and 1 Si; H to 1 Ni"}, "after": {"eV_against_the_top_on_the_structures_mesh": -0.47, "parting_C7–H9_Å": 2.75, "bonded": "Ni to 2 Si; C to 1 Si; C to 1 Ni and 1 Si; H to 1 Ni and 1 Si"}}, "at_the_top": {"bonds_to_the_slab_Å": {"Ni1–Si(s)": [2.35, 2.45], "C2–Si(s)": [1.91], "C7–Ni(s)": [2.03], "C7–Si(s)": [2.28], "H9–Ni(s)": [1.49]}, "own_bonds_Å": {"Ni1–C5": 2.02, "C2–C5": 1.5, "Ni1–C7": 2.14, "C5–C7": 1.43, "Ni1–C12": 2.19, "C10–C12": 1.43, "Ni1–C14": 2.07, "C12–C14": 1.43, "Ni1–C16": 2.17, "C14–C16": 1.43, "C10–C18": 1.4, "C16–C18": 1.43}, "bader_charge_e": -1.07, "bader_charges_e": {"Ni1": 0.27, "C2": -0.63, "C5": -0.09, "C7": -0.38, "C10": -0.07, "C12": -0.12, "C14": -0.13, "C16": -0.13, "C18": -0.08}, "work_function_eV": {"the_layer_alone": 3.72, "with_it": 3.73}, "wavenumbers_cm-1": "738i 76 86 106 121 128 147 148 159 231 251 302 364 392 458 504 560 582 587 650 708 738 775 790 813 817 835 865 870 919 998 1000 1010 1046 1053 1070 1083 1117 1178 1217 1249 1324 1335 1338 1378 1407 1428 1904 2885 2954 3009 3027 3111 3117 3123 3137 3146", "to_the_nearest_spectators_Å": ["H19–H(l) 2.09", "H15–H(l) 2.14", "C16–H(l) 2.65"], "structure_Å": "Ni1 0.00 0.00 1.93; C2 3.05 0.09 1.88; H3 3.00 1.17 2.07; H4 3.95 -0.28 2.40; C5 1.85 -0.64 2.41; H6 1.80 -0.72 3.50; C7 1.26 -1.71 1.67; H8 0.71 -2.47 2.24; H9 2.45 -2.61 1.20; C10 -0.40 0.06 4.33; H11 0.28 -0.26 5.12; C12 -0.35 1.31 3.65; H13 0.32 2.13 3.87; C14 -1.40 1.32 2.69; H15 -1.70 2.14 2.04; C16 -2.02 0.02 2.71; H17 -2.87 -0.28 2.10; C18 -1.41 -0.73 3.76; H19 -1.66 -1.75 4.05; Si(s) 0.32 1.37 -0.08; Si(s) -0.06 -1.18 -0.11; Si(s) 3.30 -0.24 0.02; Ni(s) 1.96 -2.22 -0.16; H(l) -2.71 -2.53 2.41; H(l) -0.90 3.85 3.05; H(l) -4.17 1.50 3.18"}}, "notes": ["Some of the clean face's values are from a cell of another width."], "run_times": ["a search for a fragment's layers with the learned potential PET-MAD (200 atoms): 3,803 s on 16 vCPUs (AMD EPYC).", "anneals by molecular dynamics, and relaxations with a learned potential, and not DFT (150 atoms): 98 s on one shared H100.", "relaxations with a learned potential, and not DFT (150 atoms): 2 s on one shared H100.", "rev-vdW-DF2 relaxation of a slab in our DFT code, 4 runs (150 atoms): 101 to 175 s each on 16 vCPUs (AMD EPYC).", "rev-vdW-DF2 single point on a slab in our DFT code, with a search for lower electronic states, 2 runs (150 atoms): 179 to 625 s each on 16 vCPUs (AMD EPYC, Intel Xeon).", "a search for a fragment's poses with the learned potential PET-MAD (139 atoms): 1,915 s on 16 vCPUs (Intel Xeon).", "a search for a step's saddles with the learned potential PET-MAD, 2 runs (139 to 169 atoms): 2,188 to 2,725 s each on 16 vCPUs (AMD EPYC).", "a search for a fragment's poses among spectators with the learned potential PET-MAD (169 atoms): 4,099 s on 16 vCPUs (Intel Xeon).", "rev-vdW-DF2 search for a saddle and its ends in our DFT code, with the learned potential PET-MAD choosing the steps (169 atoms): 1,728 s on 16 vCPUs (Intel Xeon).", "r²SCAN+rVV10 single point on a slab in our DFT code, with a search for lower electronic states, 2 runs (150 to 169 atoms): 307 to 433 s each on 16 vCPUs (AMD EPYC, Intel Xeon).", "optB88-vdW single point on a slab in our DFT code, with a search for lower electronic states, 2 runs (150 to 169 atoms): 88 to 136 s each on 16 vCPUs (AMD EPYC).", "RPBE single point on a slab in our DFT code, with a search for lower electronic states, 2 runs (150 to 169 atoms): 64 to 163 s each on 16 vCPUs (AMD EPYC, Intel Xeon).", "a run of our DFT code that needed more memory (169 atoms): 3,469 s on 16 vCPUs (Intel Xeon).", "rev-vdW-DF2 single point on a slab in our DFT code, with a search for lower electronic states (169 atoms): 794 s on 32 vCPUs (Intel Xeon).", "rev-vdW-DF2 force constants of an adsorbate by finite differences in our DFT code, 4 runs (169 atoms): 895 to 2,373 s each on 16 vCPUs (AMD EPYC, Intel Xeon)."]}